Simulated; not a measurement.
{"title": "P₂(g) → P₂*, on GaAs(110)", "sort": "adsorption of a growth species", "process": "epitaxy on GaAs from the vapour, or its doping, pretreatment or contamination", "equation": "P₂(g) → P₂*", "surface": "GaAs(110): unreconstructed, and the face of cleavage rather than the usual one of growth. It is clean. In the equation, * marks a group on the surface.", "molecules": ["diphosphorus"], "series": [{"series": "adsorption of a growth species, as the reaction changes (crystal: GaAs; face: (110); cover: none)", "what_changes": "the reaction", "here": "P₂(g) → P₂*"}, {"series": "adsorption of a growth species, as the face changes (reaction: P₂(g) → P₂*; crystal: GaAs; cover: none)", "what_changes": "the face", "here": "(110)"}, {"series": "adsorption of a growth species, as the crystal changes (reaction: P₂(g) → P₂*; face: (110); cover: none)", "what_changes": "the crystal", "here": "GaAs"}], "method": {"slab": "The slab has 5 atomic layers, and was built at the bulk's r²SCAN+rVV10 lattice constants. Its lowest layer is held, as is the underside's ending of H. The top's reconstruction and cover were chosen, and weren't tested against others. For this record DFT relaxed all but the 24 held atoms of the slab's 72 (Ga₃₀As₃₀H₁₂), in a periodic cell of 11.98 by 11.30 Å at 90° (1.35 nm²) that is 25 Å high.", "dft": "Plane-wave PAW DFT in our DFT code, with a cutoff of 510 eV (around which the plane waves fade out), a 2×2 mesh of k-points shifted from Γ by 0.5 and 0.5 of a step, Gaussian smearing of 0.02 eV and a dipole correction. Each gas is one molecule in a box, at the same cutoff. Structures were converged on r²SCAN+rVV10's own forces, to 0.03 eV/Å unless a doubt says otherwise, by our optimiser, in which a learned potential only chooses the next point. Each energy is then a single point with a search for lower electronic states, magnetic ones included. The values in HSE06-D3(BJ), rev-vdW-DF2, RPBE and ωB97M-V are such single points on r²SCAN+rVV10's structures, and not those methods' own minima or saddles. RPBE has no dispersion term, so can put a state that dispersion binds, as it does a large adsorbed molecule, far too high.", "search": "Where a state's sites or forms were searched, that was done with the potential PET-MAD (PET-MAD-S 1.6, learned from r²SCAN without spin), with D3(BJ) added. DFT relaxed the lowest few, and its lowest is given, passing over any that were seen to have split or swapped atoms. A lower form may exist."}, "known_errors": ["This sort of step hasn't been checked against measurements. Where 17 of our saddles' energies from the gas were set against experiments, mostly for small molecules on silicon and metals, r²SCAN+rVV10 was off by 0.38 eV on average (70% of their mean size), and too low in 16. On the same structures the error was 0.30 eV (55%) in rev-vdW-DF2, 0.28 eV (51%) in RPBE.", "On our structures, mostly of non-metals, VASP's single points repeated 133 of r²SCAN+rVV10's barriers to 0.008 eV on average (1% of their mean size), and 159 reaction energies to 0.012 eV (1%). A finer k-mesh moved such values by under 0.01 eV on average (under 1%), and by 0.17 eV at most.", "Energies are electronic ones, extrapolated to no smearing, with no zero-point, thermal or entropy terms and no spin–orbit coupling. They hold for this slab and coverage, and the slab's size wasn't varied for this case."], "values": [{"quantity": "adsorption energy", "definition": "The energy with the molecule in the lowest place that was found, less that of the surface and the molecule apart, so it's negative where it binds. No path from the gas was calculated.", "eV": {"r²SCAN+rVV10": -1.05, "HSE06-D3(BJ)": -1.29, "rev-vdW-DF2": -0.92, "RPBE": -0.35, "ωB97M-V": -0.62}, "agreement": "The slab's 4 methods with dispersion agree on the sign, and span 0.67 eV, or 64% of r²SCAN+rVV10's value. RPBE, without dispersion, has the same sign as r²SCAN+rVV10."}], "states": {"about": "All of these are r²SCAN+rVV10's, unless a key names another method. An atom's number is its place in the cell, and a bonded neighbour is any atom within about 1.3 times the sum of the covalent radii, which at a saddle can be a mere contact. Bader's charges are left out where their basins were doubtful, and on a slab with covalent bonds between like atoms, where their signs can mislead. Löwdin's are on another scale, and are too positive by the electrons that their orbitals miss, as their mean shows. A slab's gap and edges are those of the whole thin slab at its k-points, surface states and underside included, so they aren't the material's own. Those points omit Γ, so they can overstate even the slab's gap, and serve only to compare states. Where a molecule has no bound empty level, its LUMO is a state of its box. The dipole is the whole cell's, and is positive where its positive end is on top.", "each": [{"state": "the surface", "formula": "Ga₃₀As₃₀H₁₂", "forms_relaxed_by_dft": 1, "loewdin_charges_e": {"mean of all atoms": 0.03}, "gap_eV": {"r²SCAN+rVV10": 1.73, "HSE06-D3(BJ)": 2.12}, "band_edges_from_the_vacuum_eV": {"r²SCAN+rVV10": {"highest_filled": -5.48, "lowest_empty": -3.75}, "HSE06-D3(BJ)": {"highest_filled": -5.66, "lowest_empty": -3.54}}, "dipole_e_Å": -0.12}, {"state": "P₂ in the gas", "formula": "P₂", "bonded_neighbours_Å": {"P1": "P2 1.89", "P2": "P1 1.89"}, "loewdin_charges_e": {"P1": 0.09, "P2": 0.09, "mean of all atoms": 0.09}, "homo_lumo_gap_eV": {"r²SCAN+rVV10": 4.07, "HSE06-D3(BJ)": 4.73}}, {"state": "P₂ on the surface", "formula": "Ga₃₀As₃₀P₂H₁₂", "forms_relaxed_by_dft": 8, "bonded_neighbours_Å": {"P73": "P74 2.00, As2 2.43", "P74": "P73 2.00, Ga10 2.40"}, "bader_charges_e": {"P73": -0.04, "P74": -0.25}, "loewdin_charges_e": {"P73": 0.06, "P74": 0.02, "mean of all atoms": 0.03}, "gap_eV": {"r²SCAN+rVV10": 1.58, "HSE06-D3(BJ)": 2.04}, "band_edges_from_the_vacuum_eV": {"r²SCAN+rVV10": {"highest_filled": -5.69, "lowest_empty": -4.11}, "HSE06-D3(BJ)": {"highest_filled": -5.89, "lowest_empty": -3.85}}, "dipole_e_Å": -0.31, "positions_Å": "As2 3.94 1.27 15.21; Ga10 2.07 -2.97 15.18; P73 3.85 -0.11 17.20; P74 2.75 -1.78 17.15"}]}, "run_times": ["relaxations with the learned potential PET-MAD and D3(BJ) (74 atoms): 68 s on 8 vCPUs (Intel Xeon).", "r²SCAN+rVV10 relaxation in our DFT code, with the learned potential PET-MAD choosing the steps, 9 runs (72 to 74 atoms): 65 to 321 s each on 16 vCPUs (AMD EPYC, Intel Xeon).", "r²SCAN+rVV10 single point in our DFT code, with a search for lower electronic states, 9 runs (72 to 74 atoms): 103 to 405 s each on 16 vCPUs (AMD EPYC, Intel Xeon).", "rev-vdW-DF2 single point in our DFT code, with a search for lower electronic states, 2 runs (72 to 74 atoms): 81 to 89 s each on 16 vCPUs (AMD EPYC).", "RPBE single point in our DFT code, with a search for lower electronic states, 2 runs (72 to 74 atoms): 52 to 63 s each on 16 vCPUs (AMD EPYC).", "HSE06-D3(BJ) single point in our DFT code, with a search for lower electronic states (72 atoms): 22 s on one H200.", "ωB97M-V single point in our DFT code, with a search for lower electronic states (72 atoms): 61 s on one H200.", "r²SCAN+rVV10 relaxation of a molecule in our DFT code, with the learned potential PET-MAD choosing the steps (2 atoms): 28 s on 8 vCPUs (AMD EPYC).", "r²SCAN+rVV10 single point of a molecule in our DFT code, with a search for lower electronic states (2 atoms): 30 s on 8 vCPUs (AMD EPYC).", "rev-vdW-DF2 single point of a molecule in our DFT code, with a search for lower electronic states (2 atoms): 19 s on 8 vCPUs (AMD EPYC).", "RPBE single point of a molecule in our DFT code, with a search for lower electronic states (2 atoms): 9 s on 8 vCPUs (AMD EPYC).", "HSE06-D3(BJ) single point of a molecule in our DFT code, with a search for lower electronic states (2 atoms): 15 s on 8 vCPUs (AMD EPYC).", "ωB97M-V single point of a molecule in our DFT code, with a search for lower electronic states (2 atoms): 36 s on 8 vCPUs (AMD EPYC).", "HSE06-D3(BJ) single point in our DFT code, with a search for lower electronic states (74 atoms): 26 s on one H100.", "ωB97M-V single point in our DFT code, with a search for lower electronic states (74 atoms): 58 s on one H100."]}